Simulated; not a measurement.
{"formula": "Li2MgSi", "space_group": "P-43m", "property": "band gap", "method": {"name": "HSE06, without phonons or spin–orbit coupling, but for the values that name the coupling", "program": "dft"}, "notes": ["HSE06's band edges were sought on its k-mesh, at points where the ground state's bands lie at or near their edges, and where its own levels pointed to a narrower gap. So a place that symmetry doesn't fix is usually taken from those bands, and is only rough.", "Coordinates of k are in the reciprocal axes of the conventional cell.", "The remaining notes are on the crystal's structure and ground state.", "A real form can lie above another if it is made at high pressure or temperature. DFT can also misrank two forms, as r²SCAN puts rutile above anatase, and hcp Co above bcc."], "caution": "The crystal's structure or ground state is in some doubt; see the notes after the results.", "structure": {"cell": {"a": 6.348}, "sites": [["Li", "1a", 0, 0, 0], ["Li", "3d", 0.5, 0, 0], ["Li", "4e", 0.227, 0.227, 0.227], ["Mg", "1b", 0.5, 0.5, 0.5], ["Mg", "3c", 0, 0.5, 0.5], ["Si", "4e", 0.7526, 0.7526, 0.7526]], "relaxed_in": "r²SCAN", "starting_structure": "a calculated one from the Materials Project"}, "values": {"band_gap_eV": 0.49, "gap_type": "indirect", "valence_top_at": "near k = (0.2, 0.2, 0)", "conduction_bottom_at": "Γ", "least_direct_gap_eV": 0.59, "least_direct_gap_at": "Γ", "band_gap_with_spin_orbit_eV": 0.48}, "ground_state": {"method": "r²SCAN", "program": "dft", "energy_above_hull_meV_per_atom": 7, "band_gap_eV": 0.36, "magnetic_order": "none"}, "notes_on_the_results": {"notes": ["At their nearest, the two edges' k-points lie 0.28 Å⁻¹ apart.", "The gap with spin–orbit coupling is HSE06's, less the 0.01 eV that the coupling takes from the gap in r²SCAN on this structure.", "The remaining notes are on the crystal's structure and ground state.", "The crystal lies 7 meV per atom above another structure of this formula, one from our own calculations in space group P6_3mc."], "on_the_method": {"known_error": "In our tests on 27 semiconductors to which it gave under 1 eV, HSE06 missed the measured gap by 0.2 eV on average."}}, "run_times": {"this_property": ["HSE06 single point with band energies (16 atoms, 54 k-points, bands at 2 k-points): 19 s on 16 vCPUs (AMD EPYC).", "r²SCAN+SOC single point with band energies (16 atoms, 54 k-points, with a search for the band edges over many further k-points): 19 s on 16 vCPUs (AMD EPYC).", "Together these used 10 vCPU-minutes.", "Of these, the runs added for a study of the band edges with spin–orbit coupling (methods run: r²SCAN+SOC) used 5.1 vCPU-minutes.", "A calculation may also rest on runs that weren't added for it."]}}